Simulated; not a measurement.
{"material": "amorphous SiO₂/largely crystalline HfO₂ with an oxide layer of 75% Ag and 25% Sr", "family": "dipole layers between amorphous silica and largely crystalline hafnia", "design": {"dopant": "Ag", "codopant": "Sr", "share": 25}, "added_cations_1e14_per_cm2": {"Ag": 5.44, "Sr": 1.81}, "method": "Learned potentials made this structure. NEP89 quenched the two films, and PET-MAD relaxed them, and then, with every mass set to 25 u, melted the middle of the stack at 5000 K, held it at 3200 K for 4.5 ps, cooled it to 1400 K in 9 ps and then to 100 K, and relaxed it. r²SCAN at 500 eV (PAW, Γ point, dipole correction) then relaxed it for up to 12 steps, towards 0.12 eV/Å. Atoms tagged 0 stayed where the potentials put them, and those tagged 2 moved as one body. The undoped stacks' and crystalline oxides' values were calculated beforehand in the DFT code, with the same PAW files. A threshold shift is the vacuum step of a blank, which is the same stack with a layer of HfO₂, less this stack's.", "check_against_measurements": "This method missed its check: for six elements, differences between mean shifts were 0.32 V off, where 0.25 was allowed and predicting no change gives 0.44. That supports a large change's direction, and not its size. The other quantities are unchecked. No measured shift was compared for Ag. Measured with Sr alone, in other stacks: the most negative of five caps of unknown dose (Kirsch et al., Applied Physics Letters, 2008), whose shifts were 0.25 to 0.6 V in size (Sivasubramani et al., VLSI Symposium 2007).", "limits": "There is no silicon channel, gate metal or fixed charge, and the layer was put at the interface by hand. The potentials have no explicit long-range electrostatics. PET-MAD's energies favour large dipoles more than r²SCAN's do, so it probably exaggerates differences between layers. The slab's free faces can set its gap. The melt's height is fixed by an assumed volume for each oxide, which the added thickness mostly repeats.", "note": "This is one small glass. Its step scatters from glass to glass by 0.6 to 1.2 V, depending on the layer, so only the mean of many is a prediction. A state's shares are as the DFT code divides it among the atoms, and another division would give other shares.", "zero_of_the_shifts": "The blank only adds HfO₂ to HfO₂, which should shift nothing, yet its vacuum step lies 0.26 ± 0.05 V from that of the stack with no layer, for an unknown cause. So the zero of these shifts is unsure by about that much, and those from the blank were mostly more negative than the measured ones.", "threshold_shift_of_all_cells_V": {"mean": -1.051, "standard_error": 0.075, "cells": 123, "mean_from_the_stack_with_no_layer": -0.787}, "r2SCAN": {"vacuum_step_hafnia_less_silica_eV": -0.228, "slab_gap_eV": 1.844, "highest_filled_state_shares": {"O": 0.45, "Si": 0.0, "Hf": 0.03, "Ag": 0.52, "Sr": 0.0}, "lowest_empty_state_shares": {"O": 0.41, "Si": 0.02, "Hf": 0.04, "Ag": 0.51, "Sr": 0.01}, "threshold_shift_V": -0.54, "largest_force_left_eV_per_angstrom": 0.068, "dopants": {"Ag": {"effective_coordination_number": 3.09, "oxygen_bond_angstrom": 2.32, "share_of_its_oxygens_on_Si": 0.27, "share_of_its_oxygens_on_Hf": 0.73}, "Sr": {"effective_coordination_number": 5.55, "oxygen_bond_angstrom": 2.518, "share_of_its_oxygens_on_Si": 0.23, "share_of_its_oxygens_on_Hf": 0.85}}, "Si_O_Si_bridges": 48, "oxygens_on_one_Si": 1, "O_O_bonds": 0}, "structure_from_the_learned_potentials": {"cell_angstrom": [10.5, 10.5, 29.0], "elements": "O Si Si O O Si Si O O Si O O O O O O Si Si O O O O O Si O O O O O Si O O Si Si Si O O O O O Si O Si O O Si O Si O O O O O O Si Si Si O Si O Si O O O O O Si Si Si O O O O O Hf O O O O O Hf O Hf O Hf O O O O Hf O O O O O Hf O Hf Hf O Hf O O Hf Hf O O O O Hf O O Hf O O Hf Hf O Hf Hf O Hf Hf O O O Hf O O O O Hf O Hf O O Hf Hf O O O O O O O Ag Ag Ag O O O Sr Ag Sr O Ag Ag", "tags": "1000100101101101111100110000111110100111001011001001100111001011001001112222122121212212112222211222212112121122122112121111112121122112221111111111111111111", "positions_angstrom": [[1.236, 3.669, 10.896], [0.858, 0.258, 6.746], [0.683, 7.931, 6.399], [0.767, 7.976, 8.029], [7.424, 2.959, 12.759], [5.648, 7.048, 6.653], [1.409, 3.101, 6.812], [4.152, 6.108, 12.527], [6.904, 7.275, 5.601], [3.273, 1.582, 12.148], [0.172, 9.493, 12.306], [8.52, 2.298, 8.274], [4.721, 2.28, 12.537], [5.565, 0.133, 11.903], [2.857, 6.079, 8.118], [2.715, 0.048, 12.485], [2.544, 6.37, 12.283], [6.277, 1.594, 12.349], [9.056, 7.483, 11.466], [1.933, 9.036, 10.378], [10.346, 3.455, 6.553], [1.143, 9.414, 5.865], [2.28, 2.577, 13.039], [9.413, 9.056, 11.322], [4.306, 6.373, 5.997], [8.108, 4.556, 7.052], [7.948, 8.412, 7.686], [8.141, 2.042, 5.801], [8.015, 9.768, 11.71], [7.731, 2.635, 9.688], [9.032, 5.081, 11.988], [2.24, 6.237, 10.698], [5.33, 6.68, 11.516], [8.178, 8.204, 6.065], [6.444, 9.483, 11.283], [1.36, 10.481, 8.269], [1.685, 6.778, 5.871], [2.945, 1.769, 10.554], [6.405, 9.335, 9.683], [2.18, 7.886, 12.753], [8.206, 0.493, 6.354], [6.148, 6.028, 7.801], [8.837, 3.469, 12.142], [6.993, 0.261, 7.449], [1.6, 5.214, 13.037], [1.79, 9.295, 11.986], [1.627, 2.932, 8.399], [8.802, 3.104, 6.878], [9.933, 9.382, 9.825], [5.395, 8.51, 7.382], [6.852, 3.969, 9.304], [9.026, 2.901, 10.652], [4.696, 6.569, 10.027], [9.749, 0.4, 6.869], [2.838, 5.842, 6.524], [2.333, 3.091, 9.836], [8.26, 6.141, 11.041], [6.73, 5.898, 11.547], [6.639, 9.308, 8.118], [1.596, 1.596, 6.178], [1.2, 3.661, 12.509], [2.412, 4.269, 6.239], [5.747, 8.168, 11.916], [6.78, 1.741, 10.645], [9.667, 7.594, 5.875], [8.064, 9.692, 5.36], [3.356, 5.772, 9.598], [0.899, 9.18, 9.12], [7.376, 5.182, 8.37], [8.337, 6.008, 9.422], [10.219, 3.193, 13.012], [3.543, 4.17, 9.728], [4.57, 6.604, 21.829], [4.24, 8.353, 23.64], [3.092, 10.104, 23.214], [7.049, 4.854, 23.594], [8.571, 4.904, 19.841], [9.493, 8.357, 23.637], [7.092, 10.107, 21.634], [8.333, 1.247, 19.226], [0.428, 1.354, 22.107], [3.592, 3.368, 18.679], [5.685, 4.853, 22.115], [6.34, 8.605, 15.779], [3.095, 3.104, 23.211], [1.797, 4.859, 23.59], [0.647, 3.112, 17.944], [7.098, 6.598, 21.632], [2.912, 0.971, 18.996], [7.178, 10.074, 19.52], [4.568, 3.104, 21.821], [4.566, 10.107, 21.829], [9.819, 6.608, 21.824], [1.796, 1.354, 23.58], [9.492, 4.859, 23.64], [1.432, 10.056, 19.414], [0.536, 8.305, 20.068], [8.348, 6.604, 23.217], [5.683, 1.356, 22.119], [9.49, 1.35, 23.635], [8.346, 3.105, 23.222], [3.657, 6.209, 18.978], [1.842, 3.108, 21.628], [1.844, 2.88, 19.514], [4.869, 4.886, 18.13], [7.098, 3.105, 21.636], [8.062, 0.719, 16.421], [9.818, 3.108, 21.832], [0.592, 1.392, 20.063], [9.633, 1.528, 17.441], [9.812, 10.104, 21.819], [7.051, 8.354, 23.586], [9.947, 4.828, 18.37], [1.842, 10.101, 21.627], [1.847, 6.604, 21.627], [7.364, 3.126, 19.462], [7.415, 6.709, 19.468], [4.237, 1.359, 23.64], [6.348, 0.108, 15.753], [3.094, 6.603, 23.215], [0.88, 6.225, 17.725], [4.69, 1.583, 18.239], [1.848, 6.83, 19.408], [0.008, 1.754, 15.62], [0.883, 4.826, 19.939], [2.538, 8.601, 18.6], [0.433, 4.858, 22.113], [6.259, 6.462, 17.78], [1.799, 8.356, 23.584], [4.36, 4.902, 16.189], [8.742, 6.347, 17.697], [8.346, 10.103, 23.216], [7.049, 1.358, 23.595], [7.63, 6.943, 16.085], [5.937, 8.314, 19.994], [4.239, 4.85, 23.635], [0.432, 8.358, 22.109], [5.681, 8.355, 22.115], [9.137, 7.906, 15.192], [5.848, 1.474, 19.986], [6.019, 4.825, 19.932], [7.539, 5.255, 15.121], [0.234, 10.405, 17.887], [8.298, 8.519, 19.102], [6.507, 1.068, 13.968], [9.147, 3.681, 15.289], [10.197, 8.32, 17.289], [9.854, 10.078, 15.017], [5.886, 10.364, 17.933], [4.592, 1.278, 16.186], [8.65, 3.368, 17.781], [5.744, 3.558, 14.847], [2.214, 1.7, 15.793], [4.673, 8.251, 17.801], [6.047, 3.119, 17.87], [10.105, 6.359, 14.053], [2.332, 5.378, 16.412]]}, "structure_after_r2SCAN": {"cell_angstrom": [10.5, 10.5, 29.0], "elements": "O Si Si O O Si Si O O Si O O O O O O Si Si O O O O O Si O O O O O Si O O Si Si Si O O O O O Si O Si O O Si O Si O O O O O O Si Si Si O Si O Si O O O O O Si Si Si O O O O O Hf O O O O O Hf O Hf O Hf O O O O Hf O O O O O Hf O Hf Hf O Hf O O Hf Hf O O O O Hf O O Hf O O Hf Hf O Hf Hf O Hf Hf O O O Hf O O O O Hf O Hf O O Hf Hf O O O O O O O Ag Ag Ag O O O Sr Ag Sr O Ag Ag", "tags": "1000100101101101111100110000111110100111001011001001100111001011001001112222122121212212112222211222212112121122122112121111112121122112221111111111111111111", "positions_angstrom": [[1.267, 3.699, 10.861], [0.858, 0.258, 6.746], [0.683, 7.931, 6.399], [0.767, 7.976, 8.029], [7.39, 3.106, 12.606], [5.648, 7.048, 6.653], [1.409, 3.101, 6.812], [4.19, 6.128, 12.498], [6.904, 7.275, 5.601], [3.305, 1.584, 12.095], [0.193, 9.53, 12.273], [8.52, 2.298, 8.274], [4.737, 2.329, 12.456], [5.534, 0.181, 11.825], [2.857, 6.079, 8.118], [2.742, 0.052, 12.445], [2.582, 6.382, 12.261], [6.291, 1.658, 12.235], [9.07, 7.537, 11.403], [1.942, 9.021, 10.361], [10.346, 3.455, 6.553], [1.143, 9.414, 5.865], [2.299, 2.573, 12.971], [9.418, 9.104, 11.306], [4.306, 6.373, 5.997], [8.108, 4.556, 7.052], [7.948, 8.412, 7.686], [8.141, 2.042, 5.801], [8.018, 9.812, 11.696], [7.757, 2.654, 9.676], [9.102, 5.122, 11.892], [2.265, 6.25, 10.683], [5.362, 6.716, 11.493], [8.178, 8.204, 6.065], [6.447, 9.521, 11.279], [1.36, 10.481, 8.269], [1.685, 6.778, 5.871], [2.965, 1.763, 10.502], [6.422, 9.323, 9.68], [2.203, 7.896, 12.735], [8.206, 0.493, 6.354], [6.148, 6.028, 7.801], [8.857, 3.534, 12.078], [6.993, 0.261, 7.449], [1.666, 5.208, 13.014], [1.806, 9.305, 11.964], [1.627, 2.932, 8.399], [8.802, 3.104, 6.878], [9.938, 9.434, 9.806], [5.395, 8.51, 7.382], [6.852, 3.969, 9.304], [9.061, 2.909, 10.609], [4.716, 6.594, 10.007], [9.749, 0.4, 6.869], [2.838, 5.842, 6.524], [2.361, 3.102, 9.817], [8.3, 6.186, 11.006], [6.769, 5.95, 11.514], [6.639, 9.308, 8.118], [1.596, 1.596, 6.178], [1.219, 3.667, 12.471], [2.412, 4.269, 6.239], [5.752, 8.206, 11.916], [6.81, 1.721, 10.581], [9.667, 7.594, 5.875], [8.064, 9.692, 5.36], [3.381, 5.781, 9.592], [0.899, 9.18, 9.12], [7.376, 5.182, 8.37], [8.344, 6.028, 9.383], [10.231, 3.209, 12.935], [3.576, 4.178, 9.707], [4.717, 6.893, 21.548], [4.387, 8.643, 23.359], [3.238, 10.393, 22.933], [7.196, 5.143, 23.313], [8.71, 5.191, 19.581], [9.64, 8.646, 23.356], [7.238, 10.397, 21.353], [8.479, 1.518, 18.987], [0.574, 1.643, 21.827], [3.746, 3.641, 18.403], [5.831, 5.142, 21.834], [6.533, 8.823, 15.542], [3.241, 3.393, 22.931], [1.943, 5.149, 23.309], [0.819, 3.42, 17.676], [7.244, 6.887, 21.351], [3.072, 1.266, 18.769], [7.338, 10.339, 19.262], [4.714, 3.393, 21.54], [4.713, 10.396, 21.548], [9.966, 6.897, 21.543], [1.942, 1.643, 23.299], [9.639, 5.149, 23.36], [1.616, 10.333, 19.163], [0.687, 8.595, 19.789], [8.494, 6.894, 22.936], [5.829, 1.646, 21.838], [9.637, 1.639, 23.355], [8.493, 3.394, 22.941], [3.783, 6.475, 18.675], [1.989, 3.397, 21.347], [2.001, 3.168, 19.246], [5.009, 5.162, 17.854], [7.244, 3.394, 21.355], [8.263, 0.935, 16.231], [9.965, 3.397, 21.551], [0.721, 1.685, 19.754], [9.841, 1.791, 17.266], [9.959, 10.394, 21.538], [7.198, 8.643, 23.305], [10.091, 5.114, 18.117], [1.989, 10.39, 21.346], [1.993, 6.893, 21.346], [7.505, 3.408, 19.191], [7.546, 6.986, 19.205], [4.383, 1.648, 23.359], [6.544, 0.305, 15.598], [3.241, 6.892, 22.934], [1.012, 6.523, 17.459], [4.837, 1.861, 17.991], [1.992, 7.113, 19.145], [0.186, 1.992, 15.441], [1.029, 5.12, 19.668], [2.712, 8.879, 18.357], [0.58, 5.148, 21.832], [6.399, 6.722, 17.504], [1.946, 8.645, 23.303], [4.451, 5.189, 15.928], [8.876, 6.608, 17.427], [8.492, 10.393, 22.935], [7.195, 1.648, 23.314], [7.763, 7.126, 15.808], [6.086, 8.588, 19.708], [4.386, 5.139, 23.354], [0.578, 8.647, 21.828], [5.827, 8.645, 21.835], [9.315, 8.031, 14.911], [5.994, 1.763, 19.707], [6.153, 5.105, 19.651], [7.618, 5.416, 14.906], [0.439, 10.647, 17.614], [8.456, 8.788, 18.851], [6.67, 1.135, 13.776], [9.313, 3.963, 15.137], [10.254, 8.636, 17.029], [9.974, 10.324, 14.8], [6.027, 10.615, 17.692], [4.754, 1.515, 15.948], [8.807, 3.628, 17.55], [5.838, 3.726, 14.693], [2.4, 1.864, 15.65], [4.808, 8.505, 17.516], [6.195, 3.395, 17.575], [10.62, 6.467, 14.347], [2.387, 5.602, 16.093]]}, "run_times": ["melt and quench of 2 cells with the learned potential PET-MAD, 64 runs (157 atoms): 2,708 to 5,599 s each on 4 vCPUs (AMD EPYC, Intel Xeon).", "r²SCAN relaxation, 125 runs (157 atoms): 108 to 845 s each on 16 vCPUs (AMD EPYC, Intel Xeon).", "HSE06 single point, 4 runs (157 atoms): 424 to 968 s each on 16 vCPUs (AMD EPYC, Intel Xeon)."]}